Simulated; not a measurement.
{"step": "CH3CH2CH2CH* → CH3CH2CH2C* + H*", "face": "γ-TiAl(110)", "about": "Part of a network of reactions for the thermal atomic layer deposition of TiAl on itself. The slab was cut from the crystal at rev-vdW-DF2's lattice (a = 2.808, c = 4.064 Å), and is 8.4 Å thick, with its lowest 57% of atoms held and Al outermost. Its indices are those of the usual four-atom cell, whose a is √2 times that one. In rev-vdW-DF2 it had the lowest surface energy, by only 1 to 3%, of 8 endings of 5 low-index faces that aren't polar, each in its smallest cell, at chemical potentials midway between those of the film's equilibria with its two neighbouring solids. In rev-vdW-DF2's tests of this slab with Cl, CO and an adatom, a finer k-mesh than the energies' moved an energy of adsorption by up to 0.02 eV (1.3%), a wider cell (where the site was the same) by 0.02 eV (1.4%), and more held layers by 0.09 eV (6.0%), where the percentages are of those energies' mean size. The film is taken to be this form of the crystal, though it may grow in another, or be amorphous. The clean slab has no moment in rev-vdW-DF2, but r²SCAN+rVV10 has a magnetic state that is 5 meV an atom lower, which isn't used.", "method": "Plane-wave PAW DFT in our DFT code. rev-vdW-DF2 made the structures and vibrations, from starts that learned potentials proposed, and r²SCAN+rVV10, optB88-vdW and RPBE are single points on those structures. optB88-vdW is close kin to rev-vdW-DF2, so their agreement shows little, and RPBE has no dispersion, so it binds large fragments too weakly. A star marks what is adsorbed. Each fragment is alone in its cell on a clean face, where a film that grows is crowded and rough. Energies are electronic, with no zero-point energy unless they say so. The slab is Al48Ti36, with its lowest 48 atoms held, in a cell of 1.37 nm² by 27.5 Å, with a dipole correction. Its k-mesh is 2×2 shifted for structures and 3×3 for energies, which are extrapolated from a Gaussian smearing of 0.2 eV. Each energy had a search for lower electronic states. rev-vdW-DF2's also tested for a magnet, and the other methods have spin only where it found one. Wavenumbers are with the slab held still, so by the reduced mass the stretch of a bond to one of its atoms is too low, by up to about half where that atom is much the lighter. Reactants and products are each at their lowest found, and apart, from runs that aren't among those timed here. Atoms count as bonded within 1.22 times the sum of their covalent radii plus 0.1 Å, and hollows of different stacking aren't told apart.", "search": "The learned potential PET-MAD began 18 scans and 40 guesses with the bonds half made, and refined the lowest, which it also tried at 24 other places. Another learned potential climbed from 32 copies of the lowest tops. DFT tried 4 of the lowest paths, and a lower one may exist. Moves between sites and conformers are taken to be faster than the step. One calculator jumped between all these structures, which is the likely cause of any warning on its trajectory's energy.", "known_errors": ["Against 15 barriers of small molecules on Ru, Rh, Ir and NiAl, derived from measurements (three are those of functionals that match molecular beams, one of them RPBE), the mean absolute error was 0.41 eV (46% of the mean size) in rev-vdW-DF2, 0.50 (55%) in r²SCAN+rVV10, 0.35 (39%) in optB88-vdW and 0.16 (18%) in RPBE. On average rev-vdW-DF2 put the 7 from the gas 0.56 eV (77%) too low, the 5 splittings on the surface 0.29 eV (31%) too low and the 3 recombinations 0.28 eV (22%) too high. In rev-vdW-DF2, 29 differences between them of over 0.2 eV (0.87 on average) were 58% off, and 86% had the right sign. So rev-vdW-DF2 missed our pass mark (0.2 eV and 25%, with differences under 50% off and 85% right in sign). RPBE met it. Trends between faces are barely tested. No measured case had a halogen, a precursor or a large ligand, or was on Mo or a silicide.", "A random 162 steps were searched again on PET-MAD alone, about three times as hard and from another seed. In rev-vdW-DF2 its top was over 0.1 eV lower (about 14% of a typical barrier) in 24, and that much higher in 11. Only 10 of the lower ones were converged saddles that lead to the products, and those were at most 0.5 eV lower.", "As a test of the program alone, VASP made r²SCAN+rVV10 single points on the same structures for 1099 steps of smaller fragments without spin. Its barriers differed from our DFT code's by a mean 0.004 eV (0.6% of their mean size), and by at most 0.03."], "outcome": "The top is a saddle that was converged on DFT's forces, with a negative curvature along its mode. DFT relaxations from its two sides gave the structures before and after it. Those could stop at 0.05 eV/Å, so either may be a shelf and no true minimum.", "top_above_the_reactants_eV": {"rev-vdW-DF2": 0.42, "r²SCAN+rVV10": 0.43, "optB88-vdW": 0.44, "RPBE": 0.47, "range": "0.05 eV, 11% of their mean size (0.02 eV without RPBE)"}, "reaction_energy_eV": {"rev-vdW-DF2": -0.39, "r²SCAN+rVV10": -0.43, "optB88-vdW": -0.41, "RPBE": -0.3, "range": "0.13 eV, 34% of their mean size (0.04 eV without RPBE)", "signs": "agree"}, "rates": {"about": "By transition-state theory, at kT/h over the highest in free energy of the top and the two sides, with no tunnelling, diffusion or count of equivalent paths. Where two fragments meet, a constant is per site, and is to be multiplied by both coverages. The adsorbate's atoms vibrate harmonically on a rigid slab, with imaginary modes and those under 50 cm⁻¹ raised to that, which understates the entropy of what is loosely bound.", "°C": [200, 300, 400], "forward": {"rev-vdW-DF2_zero_point_change_to_the_top_eV": -0.15, "rev-vdW-DF2_prefactor_over_the_top_at_300_°C_per_s": "1.0e+13", "log10_rate_constant_per_s": {"rev-vdW-DF2": [10.1, 10.6, 11.1], "r²SCAN+rVV10": [9.9, 10.5, 11.0], "optB88-vdW": [9.8, 10.5, 10.9], "RPBE": [9.5, 10.2, 10.6], "range": [0.6, 0.4, 0.5], "range_without_RPBE": [0.3, 0.1, 0.2]}}, "backward": {"rev-vdW-DF2_zero_point_change_to_the_top_eV": -0.04, "rev-vdW-DF2_prefactor_over_the_top_at_300_°C_per_s": "5.5e+12", "log10_rate_constant_per_s": {"rev-vdW-DF2": [4.4, 5.9, 7.0], "r²SCAN+rVV10": [3.9, 5.5, 6.6], "optB88-vdW": [4.0, 5.6, 6.7], "RPBE": [4.8, 6.2, 7.2], "range": [0.9, 0.7, 0.6], "range_without_RPBE": [0.5, 0.4, 0.4]}}}, "in_rev-vdW-DF2": {"apart": {"CH3CH2CH2CH*": "C to 2 Al and 2 Ti; H to 1 Ti", "CH3CH2CH2C*": "C to 2 Al and 2 Ti", "H*": "H to 1 Al and 2 Ti"}, "along_the_path": {"before": {"eV_against_the_top_on_the_structures_mesh": -0.42, "parting_C1–H2_Å": 1.16, "bonded": "C to 2 Al and 2 Ti; H to 1 Ti"}, "top": {"eV_against_the_top_on_the_structures_mesh": 0.0, "parting_C1–H2_Å": 1.65, "bonded": "C to 2 Al and 2 Ti; H to 1 Ti"}, "after": {"eV_against_the_top_on_the_structures_mesh": -0.83, "parting_C1–H2_Å": 2.85, "bonded": "C to 2 Al and 2 Ti; H to 1 Al and 2 Ti"}}, "at_the_top": {"bonds_to_the_slab_Å": {"C1–Al(s)": [2.13, 2.18], "C1–Ti(s)": [2.14, 2.23], "H2–Ti(s)": [1.81]}, "own_bonds_Å": {"C1–C3": 1.54, "C3–C6": 1.53, "C6–C9": 1.53}, "bader_charge_e": -2.0, "bader_charges_e": {"C1": -1.54, "C3": 0.03, "C6": 0.04, "C9": 0.03}, "work_function_eV": {"clean": 4.29, "with_it": 3.94}, "d_band_centre_of_the_bonded_atoms_when_clean_eV": 1.13, "largest_move_of_a_slab_atom_Å": 0.13, "wavenumbers_cm-1": "907i 62 70 108 162 201 229 244 344 449 535 570 717 847 866 984 1033 1057 1070 1220 1254 1275 1310 1364 1391 1417 1449 1452 1525 2726 2856 2916 2936 2943 3001 3015", "structure_Å": "C1 0.00 0.00 0.46; H2 0.52 1.56 0.47; C3 0.19 -0.09 1.98; H4 1.24 0.21 2.27; H5 0.11 -1.15 2.29; C6 -0.74 0.77 2.85; H7 -0.65 1.82 2.54; H8 -1.79 0.48 2.63; C9 -0.47 0.62 4.34; H10 0.56 0.93 4.58; H11 -0.58 -0.43 4.66; H12 -1.16 1.22 4.94; Ti(s) -0.01 1.43 -1.25; Ti(s) 0.02 -1.31 -1.23; Al(s) 2.14 -0.05 0.02; Al(s) -2.09 0.02 0.04"}}, "run_times": ["a search for a fragment's poses with the learned potential PET-MAD (96 atoms): 478 s on 16 vCPUs (AMD EPYC).", "a search for a step's saddles with the learned potential PET-MAD (96 atoms): 1,655 s on 16 vCPUs (AMD EPYC).", "rev-vdW-DF2 search for a saddle and its ends in our DFT code, with the learned potential PET-MAD choosing the steps, 2 runs (96 atoms): 353 to 705 s each on 16 vCPUs (AMD EPYC).", "rev-vdW-DF2 relaxation of a slab in our DFT code (84 atoms): 24 s on 16 vCPUs (AMD EPYC).", "rev-vdW-DF2 single point on a slab in our DFT code, with a search for lower electronic states, 3 runs (84 to 96 atoms): 22 to 404 s each on 16 vCPUs (AMD EPYC).", "r²SCAN+rVV10 single point on a slab in our DFT code, with a search for lower electronic states, 2 runs (84 to 96 atoms): 122 to 142 s each on 16 vCPUs (AMD EPYC).", "optB88-vdW single point on a slab in our DFT code, with a search for lower electronic states, 2 runs (84 to 96 atoms): 37 to 70 s each on 16 vCPUs (AMD EPYC).", "RPBE single point on a slab in our DFT code, with a search for lower electronic states, 2 runs (84 to 96 atoms): 27 to 35 s each on 16 vCPUs (AMD EPYC).", "searches for saddles and their ends with a learned potential, and not DFT (96 atoms): 26 s on one shared H100.", "rev-vdW-DF2 force constants of an adsorbate by finite differences in our DFT code, 2 runs (96 atoms): 733 to 1,335 s each on 16 vCPUs (AMD EPYC, Intel Xeon)."]}